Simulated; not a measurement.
{"formula": "Sc3FeGa3Ge2", "space_group": "P-62m", "property": "magnetic ground state among collinear orders", "method": {"name": "r²SCAN", "program": "dft", "known_error": "On metals of V to Ni other than oxides and halides in our tests, it told rightly whether a magnet has a net moment or is an antiferromagnet in 82 of 96, made strong magnets' net moments 14% too large on average, and gave moments to 13 of 22 that have no magnetic order. Its competing phases and elements may have used any of our builds. Put on one zero, their energies agreed within 0.13 meV per atom in nine of ten, but about one magnetic run in fifty ended in another state."}, "notes": ["The moments are spins alone, and a site's is that within a sphere whose radius is about 0.4 of its atom's shortest bond.", "r²SCAN puts the magnetic metals Cr, Fe and Co too low in energy beside many of their compounds, so one that has been made can seem unstable, most of all where that element is among its competing phases.", "Plain r²SCAN's moments in the antiferromagnetic metals that we tested were about right where the measured ones are large, but 1 to 2 μB too high where those are about 2 μB or less. Plain r²SCAN also gives moments, small or large, to many metals that have no magnetic order."], "values": {"magnetic_order": "antiferromagnetic", "kind_of_order_is_decided_in_this_method": true, "net_moment_μB_per_formula_unit": 0.0, "site_moments_μB": {"Sc": [0.07, -0.07], "Fe": [1.63, -1.63]}}, "structure": {"cell": {"a": 6.668, "c": 3.959}, "sites": [["Sc", "3f", 0.4039, 0, 0], ["Fe", "1a", 0, 0, 0], ["Ga", "3g", 0.7667, 0, 0.5], ["Ge", "2d", "1/3", "2/3", 0.5]], "relaxed_in": "r²SCAN", "starting_structure": "a calculated one from the Alexandria database"}, "ground_state": {"method": "r²SCAN", "program": "dft", "energy_above_hull_meV_per_atom": 18}, "notes_on_the_results": {"notes": ["Spins are opposed in all of the Fe–Fe pairs at 3.96 Å. The spins form alternating (001) layers, 4.0 Å apart.", "This is the lowest state found from seven collinear starts. With the two compared states relaxed and with the full k-points, this state lies 54 meV per Fe below the state without moments."]}}